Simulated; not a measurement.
{"formula": "InAl7N8", "space_group": "Cm", "property": "point defect", "of": {"defect": "Sn on In's site"}, "method": {"name": "HSE06 supercell at one k-point, with the atoms relaxed from where r²SCAN left them after a search in PBEsol, and corrected for its size, with r²SCAN's changes of energy in a larger supercell of 128 atoms", "program": "VASP 6.6.1, with our DFT code for the band gap and the permittivities, and pydefect 0.10.1 for the correction", "known_error": "Twenty donors' levels were 0.13 eV from measured ones on average, but the eight deeper than 0.1 eV were 0.3 off and the worst 1.2; those tests had no larger supercell and no relaxation in the hybrid."}, "notes": ["Charges from +1 to −1 were calculated, in a supercell of 64 atoms whose images lie 9.8 Å apart. There, at one mean-value k-point, away from Γ, VASP relaxed eleven defect structures with PBEsol, and then, with r²SCAN, the best at each charge that the defect held. A relaxation stops, often at its first step in the second functional, once it is predicted to gain under 4 meV more in the first or 8 meV in the second, and that gain is counted. One that runs out of steps may have up to 50 meV left. The size correction (after Kumagai and Oba) uses a static permittivity of 8.2 to 9.5 by axis.", "Only the nearest neighbours are listed, so longer bonds may be left out.", "The remaining notes are on the crystal's structure and ground state.", "The gap in r²SCAN is typically 20 to 30% too narrow, by our tests."], "caution": "Some of these results are doubtful; see the notes after them.", "values": {"host_band_gap_eV": 4.55, "stable_charges": null, "transition_levels": [{"charges": "+1/-1", "above_valence_band_eV": null, "below_conduction_band_eV": null}]}, "structure": {"cell": {"a": 10.17, "b": 6.314, "c": 7.463, "beta": 132.77}, "sites": [["In", "2a", 0, 0, 0], ["Al", "2a", 0.0872, 0, 0.6678], ["Al", "2a", 0.5007, 0, 0.0077], ["Al", "2a", 0.5767, 0, 0.6676], ["Al", "4b", 0.2497, 0.2528, 0.5039], ["Al", "4b", 0.3372, 0.2498, 0.1753], ["N", "2a", 0.2086, 0, 0.0022], ["N", "2a", 0.277, 0, 0.6696], ["N", "2a", 0.6919, 0, 0.0059], ["N", "2a", 0.7505, 0, 0.6437], ["N", "4b", 0.0273, 0.2674, 0.1858], ["N", "4b", 0.4389, 0.2528, 0.5055]], "relaxed_in": "r²SCAN", "starting_structure": "an ordered model of a disordered alloy, made by putting other elements into a structure from the Materials Project or the Crystallography Open Database and relaxing it with the learned potential PET-OMat"}, "ground_state": {"method": "r²SCAN", "program": "our DFT code", "energy_above_hull_meV_per_atom": 46, "magnetic_order": "none"}, "notes_on_the_results": {"notes": ["VASP then relaxed the perfect cell and four of the defect's structures in HSE06, on the same lattice. The perfect cell's atoms moved by up to 0.01 Å, which gained 0.01 eV, and the defect's structures were given the same moves beforehand. The valence-band top is the perfect cell's highest level, moved by r²SCAN's step from its k-point to the true top. The gap of 4.55 eV is HSE06's by our DFT code on r²SCAN's structure, plus the 0.02 eV by which relaxing widened it at the cell's k-point.", "With r²SCAN, VASP also relaxed the states that are stable or nearly so in a larger supercell, of 128 atoms whose images lie 12.0 Å apart, and corrected them likewise. That changed their energies by −0.02 eV at +1 and −0.03 eV at 0. HSE06 wasn't run in that cell, and its energies at those charges are given the same changes.", "As the Fermi level rises through the gap, the defect's charge seems to go from +1 to −1. (+1/−1) isn't settled: at a charge of 0, the study in r²SCAN, with self-interaction taken out, traps its electron, and the hybrid binds it less than that study does, and by under 0.6 eV if at all, starting from a structure from that study. Whatever that state's energy, the charges +1 and −1 cross 4.45 eV above the valence-band top and 0.10 eV below the conduction-band bottom, so the donor level is at least that deep. The charge of −1 may not be stable at all, since the state at a charge of 0 may lie lower.", "Counting from the valence-band top, the study from r²SCAN's energies, in HSE06's gap of 4.53 eV on r²SCAN's structure, has (+1/0) at 4.06 eV. That study's energy at a charge of 0 isn't plain r²SCAN's, whose self-interaction tends to spread a carrier. The trapped electron's energy is taken from its orbital, as calculated in the same structure without that carrier. Not all of that study's levels are settled.", "At a charge of +1, it has 4 N at 2.01 to 2.04 Å, where In had 4 N at 2.07 to 2.10 Å. At a charge of −1, it has 3 N at 2.12 Å, where In had 4 N at 2.07 to 2.10 Å.", "The defect's own relaxation in HSE06 gained 0.02 eV at +1 and 0.02 eV at −1. With self-interaction taken out, the study in r²SCAN traps an electron 0.47 eV from the conduction-band bottom, at a charge of 0. Methods can differ by half an eV or more on such a carrier, even on one structure.", "These further numbers aren't settled. A state at a charge of 0 isn't counted, since a carrier is bound less than in r²SCAN with its self-interaction taken out. If it is counted, then by HSE06's own states, at +1, 0 and −1, (+1/0) lies 0.04 eV inside the conduction band.", "No starting structure put a second electron into the first one's distortion, so a state with two may lie lower than any here, which would deepen its level or add one.", "HSE06 often makes so wide a gap too narrow, by a few tenths of an eV or, in the widest, by over 2 eV, so levels may lie further from one edge or both than is given, and one just inside the true gap may be missed."]}, "run_times": {"this_property": ["Our DFT code, r²SCAN single point (16 atoms, 63 k-points): 10 s on 4 vCPUs (AMD EPYC).", "Our DFT code, HSE06 single point (16 atoms, 32 k-points): 27 s on 16 vCPUs (AMD EPYC).", "Our DFT code, r²SCAN single point with band energies (16 atoms, 108 k-points, bands at 4 k-points): 10 s on 4 vCPUs (AMD EPYC).", "Our DFT code, r²SCAN DFPT Γ-point phonons, permittivity and Born charges with their ground state (16 atoms, 63 k-points, 63-point k-mesh for the density and further k-points of its own for the field's response): 34 s on 16 vCPUs (Intel Xeon).", "pydefect, finite-size charge corrections, 19 runs: 1 to 3 s each on 4 vCPUs, summing to 41 s.", "Its runs, timed or not, include those on the perfect crystal, and the semilocal search for the defect's structures."]}}